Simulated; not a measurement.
{"material": "amorphous ZnSnO₃", "defect": "Y in place of Sn", "method": "These results are calculated by density functional theory, in the hybrid HSE06 unless a key names another functional. The film is modelled by 6 periodic cells, with no surface, which were chosen from 8 for a low energy and a wide gap. First the learned potential PET-MAD-S 1.6 quenched them from the melt at about 60 K/ps, with springs to keep hot anions from pairing. r²SCAN then aged each by keeping whichever of over 100 local disturbances lowered it, and r²SCAN+rVV10 relaxed it to zero stress. Plain r²SCAN then relaxed its atoms once more. Each site is a random Sn atom of a cell. The film only relaxes about the defect, and isn't melted or annealed with it, so an impurity that was there during growth may be bonded otherwise. Our plane-wave PAW DFT code relaxed each charge at fixed volume and spin, first in r²SCAN (500 eV) from distorted starts and from the neighbouring charges' structures, and then in HSE06 (450 eV) from the best of those, at the k-point (¼, ¼, ¼), with Γ too for the band edges. Spin–orbit coupling and zero-point motion are left out. Charged cells have Kumagai and Oba's correction, and vertical levels that of Gake et al., both in our own code, with the film's dielectric constants from perturbation theory in r²SCAN, at Γ in one to three of its cells.", "known_error": "In our tests, mostly on vacancies, H and main-group guests in oxides and nitrides, a site's thermodynamic level in HSE06 moved by 0.05 eV in VASP at the same structures (root mean square), by 0.2 in a cell four times as large, and by 0.2 with 60% more starts, which moved a mean of six sites by 0.1. Most hardly moved, and a few by 1 eV or more. Those starts moved HSE06's vertical levels by 0.4 eV, and formation energies in both HSE06 and r²SCAN by 0.2, apart from two sites in Si₃N₄. Where we compared them, HSE06's gaps of such cells lay from about 1.5 eV under measured ones (SiO₂ and AlN) to about 1 over (Nb₂O₅), so whether a level near an edge is in a real film's gap isn't settled.", "check_against_measurements": "In HSE06, eleven vertical levels in amorphous oxides were 0.9 eV from measured absorption, photoemission and detrapping energies (root mean square), which misses our bar of 0.6, though an absorption also has the attraction that these leave out. The error in a change was 1.2 eV, against 2.1 for predicting none. HSE06's thermodynamic levels in two silicate glasses failed against redox potentials in melts: under 80% of pairs were in order, and changes were worse than predicting none. A melt compensates each charge and these cells don't, and the errors follow the defect's charge, by about 1 eV for each unit.", "definitions": "A level is the Fermi level at which two relaxed charges are equal in energy, whatever barrier lies between them. A vertical level keeps the atoms of its first charge, and has no attraction between electron and hole. Each method's edges are its own highest filled and lowest empty levels of the same cell with nothing added. They can be tail states, and they and the film's own traps can lie on the miscoordinated atoms that a fast quench leaves. U is the level at which a charge gains an electron less that at which it loses one. It is given only at sites where every carrier is on or beside the defect, and the spin on the Y changes in both steps with no bond between anions made or broken, so its mean needn't be the difference of the mean levels. A carrier counts as spread if under about half of it lies in a sphere of 15 atoms' volume. So small a cell can't hold a shallow, hydrogen-like state. A state with no unpaired electron is spin-restricted. Each method has its own state of each charge, which is the lowest that it found, except that one with a spread carrier has to be 0.7 eV lower to count, and one with a carrier trapped elsewhere 0.5 eV. Charges that weren't tried can be lower, as the film itself can trap further carriers. A bond is any contact within 0.45 Å of the covalent radii's sum that no third atom bridges at over 80°. Formation energies have the Fermi level at the method's own valence edge, and exchange atoms with hcp Y and grey Sn. They leave out what the glass itself gained, where undoing the defect shows a gain. If the Y held all the change, its formal valence would be the charge plus 4. An atom's spin or share is that in its Voronoi cell.", "charges_tried": ["0", "−1"], "site": "4 of 6", "place_angstrom": [6.34, 3.48, 0.01], "bonds_of_the_Sn_that_was_there_in_r2scan": "O at 1.95, O at 1.96, O at 2.04, O at 2.05, O at 2.06 Å", "the_host_cells_atoms_by_number_of_bonds_in_r2scan": {"O": {"2": 1, "3": 41, "4": 21}, "Sn": {"5": 6, "6": 15}, "Zn": {"3": 2, "4": 13, "5": 5, "6": 1}}, "structure_before_relaxing_made_from_the_r2scan_host": {"lattice_angstrom": [[10.878, 0.006, -0.156], [0.005, 10.866, -0.196], [-0.155, -0.196, 11.021]], "positions_angstrom": {"O1": [0.79, 6.66, 10.83], "O2": [1.73, 5.79, 3.19], "O3": [7.21, 0.14, 10.57], "O4": [5.81, 7.88, 1.13], "O5": [3.27, 4.72, 0.95], "O6": [8.1, 3.41, 1.06], "O7": [7.41, 4.2, 3.84], "O8": [0.83, 9.95, 6.44], "O9": [6.06, 5.36, 0.5], "O10": [10.7, 8.04, 2.7], "O11": [5.82, 1.5, 4.81], "O12": [10.4, 9.46, -0.04], "O13": [7.5, 3.48, 9.47], "O14": [6.75, 4.44, 6.76], "O15": [9.87, 5.52, 4.72], "O16": [2.96, 7.8, 2.01], "O17": [8.99, 9.56, 7.73], "O18": [9.81, 4.6, 7.81], "O19": [7.84, 8.43, 10.53], "O20": [10.19, 10.76, 4.23], "O21": [3.3, 8.38, 7.54], "O22": [1.54, 9.89, 9.2], "O23": [3.86, 0.44, 8.86], "O24": [8.97, 5.85, 9.97], "O25": [3.76, -0.02, 6.11], "O26": [9.73, 0.83, 9.32], "O27": [2.49, 2.2, 0.4], "O28": [3.95, 6.12, 5.53], "O29": [7.35, 7.23, 4.54], "O30": [10.14, 4.3, 2.32], "O31": [4.91, 6.12, 2.88], "O32": [1.84, 1.92, 5.36], "O33": [6.5, 1.12, 7.86], "O34": [8.63, 6.58, 1.6], "O35": [1.5, 3.01, 2.9], "O36": [5.41, 2.82, 1.73], "O37": [4.01, 3.56, 3.97], "O38": [3.8, 2.98, 6.84], "O39": [7.75, 9.29, 2.17], "O40": [5.23, 10.65, 1.62], "O41": [3.5, 1.09, 3.16], "O42": [1.72, 4.1, 8.83], "O43": [4.67, 3.0, 9.84], "O44": [4.52, 8.79, 3.88], "O45": [7.25, 10.03, 5.17], "O46": [1.22, 1.34, 7.93], "O47": [6.4, 6.35, 9.11], "O48": [6.02, 8.67, 7.16], "O49": [8.35, 6.66, 7.02], "O50": [9.0, 1.54, 6.76], "O51": [5.23, 9.17, 9.79], "O52": [10.28, 2.73, 4.35], "O53": [3.89, 5.8, 8.02], "O54": [3.52, 7.13, 10.26], "O55": [10.76, 1.19, 1.8], "O56": [1.66, 10.2, 3.4], "O57": [9.75, 8.15, 5.33], "O58": [1.45, 4.71, 5.99], "O59": [1.88, 7.72, 5.15], "O60": [2.55, 10.08, 0.68], "O61": [0.76, 6.72, 7.92], "O62": [7.9, 1.26, 2.95], "O63": [10.71, 3.93, 10.73], "Sn64": [9.3, 4.96, 0.64], "Sn65": [7.91, 8.45, 6.25], "Sn66": [0.55, 4.47, 4.11], "Sn67": [7.85, 5.16, 8.32], "Sn68": [3.32, 6.93, 3.86], "Sn69": [8.88, 9.98, 9.74], "Sn70": [2.45, 6.61, 6.84], "Sn71": [6.51, 9.68, 0.46], "Sn72": [4.84, 7.52, 8.68], "Sn73": [3.37, 2.98, 2.11], "Sn74": [4.36, 6.45, 0.9], "Sn75": [10.35, 0.28, 7.44], "Sn76": [3.89, 1.79, 5.08], "Sn77": [1.74, 3.07, 7.1], "Sn78": [3.5, 9.91, 2.43], "Sn79": [8.72, 3.0, 3.04], "Sn80": [0.16, 5.34, 9.41], "Sn81": [0.42, 9.03, 4.6], "Sn82": [2.56, 10.3, 7.49], "Sn83": [0.66, 1.23, 3.84], "Zn84": [7.7, 5.4, 5.32], "Zn85": [4.86, 2.05, 8.22], "Zn86": [1.83, 8.23, 10.15], "Zn87": [8.21, 1.94, 8.58], "Zn88": [8.4, 10.45, 3.55], "Zn89": [10.22, 6.28, 6.47], "Zn90": [2.9, 3.63, 10.24], "Zn91": [9.32, 8.44, 1.23], "Zn92": [9.17, 6.95, 3.56], "Zn93": [4.89, 4.78, 6.7], "Zn94": [0.6, 2.69, 0.96], "Zn95": [7.25, 1.08, 6.02], "Zn96": [5.64, 4.38, 3.31], "Zn97": [5.23, 9.6, 5.56], "Zn98": [7.25, 6.86, -0.06], "Zn99": [0.74, 10.53, 1.01], "Zn100": [2.76, 0.31, 10.47], "Zn101": [5.98, 1.25, 2.86], "Zn102": [1.1, 6.97, 1.72], "Zn103": [6.34, 7.88, 3.04], "Zn104": [5.85, 10.46, 8.57], "Y105": [6.34, 3.48, 0.01]}}, "gap_in_hse06_ev": 2.5, "gap_in_r2scan_ev": 1.29, "levels": [{"charges": "0/−1", "above_valence_edge_in_hse06_ev": 1.09, "below_conduction_edge_in_hse06_ev": 1.41, "above_valence_edge_in_r2scan_ev": 0.32, "notes_on_hse06": ["Here the spin changes on the atoms beside the Y, and hardly on the Y itself."]}], "vertical_levels": [{"from_charge": "0", "to_charge": "−1", "above_valence_edge_in_hse06_ev": 2.65, "below_conduction_edge_in_hse06_ev": -0.15, "notes_on_hse06": ["Here it lies within the conduction band."]}], "states_in_hse06": [{"charge": "0", "unpaired_electrons": 1, "carriers": "on or beside the defect", "lowest_of_the_charges_tried_at_fermi_levels": "below 1.09 eV", "formation_energy_in_r2scan_ev": -3.39, "bonds_of_the_added_Y": "O at 2.09, O at 2.19, O at 2.20, O at 2.25, O at 2.44, O at 2.57 Å", "atoms_with_most_spin": [{"atom": "O9", "spin": 0.88, "from_the_added_atom_angstrom": 2.6, "bonds": "Zn at 2.11, Sn at 2.17, Y at 2.57 Å"}], "other_minima": [{"uncorrected_energy_over_this_in_hse06_ev": 0.44, "unpaired_electrons": 1}], "unpaired_electrons_tried_in_either_method": [1], "starts": {"HSE06": 3, "r²SCAN": 10}, "largest_force_ev_per_angstrom": 0.026, "relaxed_positions_of_atoms_that_moved_over_0.15_angstrom": {"O3": [7.2, 0.25, 10.74], "O9": [6.05, 5.23, 0.31], "O13": [7.69, 3.49, 9.43], "Zn87": [8.36, 2.09, 8.39], "Zn104": [5.78, 10.38, 8.4], "Y105": [6.52, 2.74, -0.11]}}, {"charge": "−1", "unpaired_electrons": 0, "lowest_of_the_charges_tried_at_fermi_levels": "above 1.09 eV", "formation_energy_in_r2scan_ev": -3.07, "correction_included_in_hse06_ev": 0.11, "bonds_of_the_added_Y": "O at 2.08, O at 2.15, O at 2.20, O at 2.22, O at 2.24 Å", "unpaired_electrons_tried_in_either_method": [0], "starts": {"HSE06": 1, "r²SCAN": 8}, "largest_force_ev_per_angstrom": 0.033, "relaxed_positions_of_atoms_that_moved_over_0.15_angstrom": {"O6": [8.27, 3.33, 1.09], "O13": [7.66, 3.52, 9.38], "O43": [4.55, 3.05, 9.7], "Y105": [6.37, 3.21, -0.07]}}]}